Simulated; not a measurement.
{"formula": "Y4N3S", "space_group": "P6_3/mmc", "property": "optical response and colour of a metal", "method": {"name": "r²SCAN", "program": "dft", "known_error": "In our tests on 21 metals, its reflectance near 633 nm missed the measured one by 4 percentage points in the median, but by 19 to 28 in copper, TiN and AuAl₂, and in an earlier test by 38 in VN."}, "notes": ["The spectrum is that of independent particles, without local fields or spin–orbit coupling. The free electrons' damping isn't calculated, but taken as 0.1 eV. The transitions between bands are smeared by 0.1 eV, and their lifetimes, which would smooth peaks and dips, are left out.", "A reflectance is a flat surface's at normal incidence, and the colour is that of its mirror reflection in daylight. They and ε are means over polarisations. The film is free-standing and has that mean ε, and the sunlight is AM1.5G. The sphere is far smaller than the wavelength, and a value for a range is a mean over photon energy. The dip is the lowest clear local minimum from 390 to 750 nm, and its place is only rough.", "The lowest plasmon is taken as the first energy at which ε₁ rises through zero with an ε₂ under 2, or under 5 if that zero is sharp. The strongest peak of energy loss can lie far higher."], "caution": "The crystal's structure or ground state is in some doubt; see the notes after the results.", "values": {"unscreened_plasma_energy_of_free_electrons_eV": 3.21, "least_unscreened_plasma_energy_over_polarisations_eV": 0.9, "polarisation_of_plasmon_and_onset": "across c", "lowest_plasmon_eV": 1.68, "interband_onset_eV": 0.61, "width_of_clear_window_above_plasmon_eV": 1.24, "reflectance_percent": {"450 nm": 18, "550 nm": 8, "633 nm": 21, "650 nm": 29}, "permittivity_at_633_nm": {"ε1": 1.3, "ε2": 0.83}, "dip_in_reflectance": {"wavelength_nm": 590, "reflectance_percent": 5}, "interband_ε2": {"0.5 eV": 1.2, "0.75 eV": 22, "1 eV": 22, "1.25 eV": 7.6, "1.5 eV": 2.7, "2 eV": 0.68, "3 eV": 1.2, "5 eV": 5.0}, "colour_CIELAB": {"L*": 37, "a*": 17, "b*": -20, "C*": 27}, "sunlight_absorbed_by_an_opaque_piece_percent": 59, "daylight_through_a_10_nm_film_percent": 93, "width_of_hyperbolic_range_eV": 0.43, "absorption_of_a_small_sphere_in_water_um2_per_um3": {"400 to 700 nm": 6.8, "700 to 1350 nm": 24}, "mean_interband_ε2_from_800_to_2500_nm": 13}, "structure": {"cell": {"a": 3.538, "c": 23.94}, "sites": [["Y", "4e", 0, 0, 0.1701], ["Y", "4f", "1/3", "2/3", 0.0564], ["N", "2a", 0, 0, 0], ["N", "4f", "1/3", "2/3", 0.6203], ["S", "2c", "1/3", "2/3", 0.25]], "relaxed_in": "r²SCAN", "starting_structure": "a calculated one from the Open Quantum Materials Database"}, "ground_state": {"method": "r²SCAN", "program": "dft", "energy_above_hull_meV_per_atom": 7, "magnetic_order": "none"}, "notes_on_the_results": {"notes": ["The free electrons' plasma energy is 3.21 eV (3.9 across c and 0.9 along c). The plasmon is given for light polarised across c, where the crystal conducts best. With the transitions between bands, the lowest plasmon lies at 1.68 eV, where that polarisation's ε₁ rises through zero and ε₂, with the free electrons' part, is 1.2. By axis, the lowest plasmons are: 1.68 eV across c and 2.01 eV (a zero at 0.13 eV is too damped) along c.", "Up to 8 eV, the mean ε₂ of the transitions between bands has local peaks of 29 at 0.9 eV and 6.1 at 3.9 eV. For light polarised across c, the ε₂ of the transitions between bands first reaches 1 at 0.61 eV. It stays under 1 from the plasmon up to 2.91 eV, which is a clear window of 1.24 eV.", "At 633 nm, by axis, ε is 2.2 + 1.1i across c and −0.50 + 0.39i along c. Depending on the polarisation, it reflects 6% across c and 52% along c, a contrast of 46 points.", "Between 0.5 and 5 eV, a small sphere of it in water absorbs with its most prominent peak at 1.79 eV, where its cross-section for each volume is 94 μm² per μm³ and ε is −3.4 + 0.71i for the polarisation that absorbs most. The sphere's plasmon needs ε₁ near −3.5 and a small ε₂.", "From 0.3 eV, the lowest energy that is looked at, to 0.73 eV the crystal is hyperbolic: ε₁ is negative for one polarisation and positive for another, and in both larger in size than ε₂. The loss matters least at 0.53 eV, where ε is −41 + 9.9i across c and 50 + 6.8i along c. Its upper end is set by the positive ε₁, and just beyond it ε is 51 + 55i along c.", "The remaining notes are on the crystal's structure and ground state.", "Another structure of this formula, one from Alexandria in space group R-3m, lies 6 meV per atom below the crystal."]}, "run_times": {"this_property": ["r²SCAN single point with independent-particle optics (16 atoms, 288 k-points, 184 bands, k·p interpolation between the k-points): 2.1 min on 4 vCPUs (Intel Xeon)."]}}